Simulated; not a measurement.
{"formula": "Sc2InN", "space_group": "Cmcm", "property": "relaxed structure and formation energy", "method": {"name": "r²SCAN", "program": "dft", "known_error": "On compounds other than oxides and halides in our tests, it missed measured formation enthalpies by 0.06 eV per atom and volumes by 1.6% on average. Its competing phases and elements may have used any of our builds. Put on one zero, their energies agreed within 0.13 meV per atom in nine of ten, but about one magnetic run in fifty ended in another state."}, "notes": ["A learned potential took the relaxation's first steps, and DFT finished it. No distortion of lower symmetry was looked for, except any that an order of spins or orbitals brings, so the crystal may be unstable against one.", "The hull is built from a list of measured and predicted phases of these elements, in the same method. Most of those were relaxed by a learned potential and then loosely by DFT, which in a few left the potential's cell as it was.", "In our tests the cohesive energies of 22 transition metals missed by 0.4 eV per atom on average, and a compound carries its elements' errors in proportion.", "The states at the Fermi level are averaged over about 0.1 eV.", "A label such as Sc1 counts that element's sites, in the structure's order.", "The formation energy is relative to hcp Sc (ferromagnetic in r²SCAN, unlike the real metal; the moments lower that metal by about 40 meV per Sc atom), tetragonal In and N₂ molecules.", "Our list of phases has no other structure of this formula, so none was compared."], "caution": "Some of these results are doubtful; see the notes after them.", "structure": {"cell": {"a": 3.265, "b": 18.291, "c": 4.515}, "sites": [["Sc", "4c", 0, 0.1202, 0.25], ["Sc", "4c", 0, 0.2862, 0.25], ["In", "4c", 0, 0.4538, 0.25], ["N", "4c", 0, 0.703, 0.25]], "relaxed_in": "r²SCAN", "before_relaxation": {"source": "a calculated one from the Alexandria database", "space_group": "Cmcm", "cell": {"a": 3.278, "b": 18.387, "c": 4.547}, "sites": [["Sc", "4c", 0, 0.1208, 0.25], ["Sc", "4c", 0, 0.2857, 0.25], ["In", "4c", 0, 0.4532, 0.25], ["N", "4c", 0, 0.7028, 0.25]]}}, "values": {"formation_energy_eV_per_atom": -1.293, "energy_above_hull_meV_per_atom": 80, "cohesive_energy_eV_per_atom": 5.1, "band_gap_eV": 0.0, "states_at_fermi_level_per_eV_per_atom": 0.34, "unenhanced_sommerfeld_coefficient_mJ_per_K2_per_mol_of_atoms": 0.8, "density_g_per_cm3": 5.39, "volume_Å3_per_atom": 16.85, "magnetic_order": "ferromagnetic", "kind_of_order_is_decided_in_this_method": false, "net_moment_μB_per_formula_unit": 0.54, "dimensions_of_bonding": 3, "is_polar": false, "nearest_neighbours_Å": {"Sc–N": 2.23, "In–In": 2.82}, "neighbours": {"Sc1": "2 N at 2.23 Å (94° apart), 7 Sc (1 at 3.04, 2 at 3.26 and 4 at 3.27 Å) and 6 In (4 at 3.10 and 2 at 3.45 Å)", "Sc2": "4 N (2 at 2.23 and 2 at 2.27 Å), 11 Sc at 3.04 to 3.27 Å and 1 In at 3.07 Å", "In": "4 In (2 at 2.82 and 2 at 3.26 Å) and 7 Sc (1 at 3.07, 4 at 3.10 and 2 at 3.45 Å)", "N": "6 Sc (4 at 2.23 and 2 at 2.27 Å) [NSc₆ octahedron, angles 86 to 94°]"}, "lowest_mixture_of_other_formulas": [{"formula": "Sc3InN", "space_group": "Pm-3m", "share_of_atoms": 0.417, "formation_energy_eV_per_atom": -1.271, "structure_is_from": "the Materials Project"}, {"formula": "ScN", "space_group": "Fm-3m", "share_of_atoms": 0.333, "formation_energy_eV_per_atom": -2.18, "structure_is_from": "the Materials Project"}, {"formula": "ScIn2", "space_group": "Cmmm", "share_of_atoms": 0.25, "formation_energy_eV_per_atom": -0.467, "structure_is_from": "the Materials Project"}], "energy_above_that_mixture_meV_per_atom": 80}, "notes_on_the_results": {"notes": ["Through its 2 N, Sc1 shares an edge with 1 Sc, and corners with 8 Sc (Sc–N–Sc 93 to 180°). Through its 4 N, Sc2 shares edges with 5 Sc, and corners with 10 Sc (Sc–N–Sc 93 to 180°). That count leaves out In.", "The magnetic order is undecided, since a rougher run with opposed spins, which are slight within the atomic spheres, ended near or below parallel spins and wasn't followed up. DFT often gives a metal weak moments that the real one lacks, so this one's may not be real."]}, "run_times": {"relaxation_and_ground_state": ["The learned potential PET-MAD, first guess at the structure, which DFT may not use (8 atoms): 9 s on 4 vCPUs (AMD EPYC).", "r²SCAN single point, 8 runs (8 atoms): from 10 s (384 k-points, light settings) to 38 s (384 k-points, spin-polarised, light settings) on 4 vCPUs (AMD EPYC), summing to 2.9 min.", "r²SCAN single point, 3 runs (spin-polarised): from 9 s to 20 s (both of those: 16 atoms, 192 k-points, light settings) on 16 vCPUs (AMD EPYC), summing to 41 s.", "r²SCAN relaxation, 3 runs (8 atoms): from 8 s (336 k-points, 5 steps) to 18 s (640 k-points, spin-polarised, 4 steps) on 16 vCPUs (AMD EPYC), summing to 41 s.", "r²SCAN single point with band energies (8 atoms, 640 k-points, bands at 292 k-points, spin-polarised): 17 s on 16 vCPUs (AMD EPYC).", "Together these used 39 vCPU-minutes."]}}